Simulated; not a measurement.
{"formula": "SrCr(PO4)2", "space_group": "P-1", "property": "relaxed structure and formation energy", "method": {"name": "r²SCAN+U (U = 1 eV on Cr)", "program": "dft", "known_error": "On oxides and halides with a U in our tests, it missed measured formation enthalpies by 0.03 eV per atom and volumes by 1% on average. Its competing phases and elements may have used any of our builds. Put on one zero, their energies agreed within 0.13 meV per atom in nine of ten, but about one magnetic run in fifty ended in another state."}, "notes": ["A learned potential took the relaxation's first steps, and DFT finished it. No distortion of lower symmetry was looked for, except any that an order of spins or orbitals brings, so the crystal may be unstable against one.", "The hull is built from a list of measured and predicted phases of these elements, in the same method. Most of those were relaxed by a learned potential and then loosely by DFT, which in a few left the potential's cell as it was.", "The energies of the metals with a U, and of O₂, F₂ and Cl₂, each have a shift that is fitted to measured formation enthalpies.", "A label such as P1 counts that element's sites, in the structure's order.", "The formation energy is relative to fcc Sr (ferromagnetic in r²SCAN, unlike the real metal; the moments lower that metal by about 8 meV per Sr atom), Cr's fitted energy, black P (measured enthalpies usually start from red P or else from white P, which lies higher) and O₂'s fitted energy.", "r²SCAN+U can choose the wrong magnetic order, or give one to a crystal that really has none."], "caution": "Some of these results are doubtful; see the notes after them.", "values": {"formation_energy_eV_per_atom": -2.564, "energy_above_hull_meV_per_atom": 113, "band_gap_eV": 0.56, "gap_is_direct": false, "least_direct_gap_eV": 0.58, "density_g_per_cm3": 3.61, "volume_Å3_per_atom": 12.63, "magnetic_order": "ferromagnetic", "kind_of_order_is_decided_in_this_method": false, "net_moment_μB_per_formula_unit": 2.0, "dimensions_of_bonding": 3, "is_polar": false, "nearest_neighbours_Å": {"P–O": 1.5, "Cr–O": 1.81, "Sr–O": 2.39}, "neighbours": {"Sr": "8 O at 2.39 to 3.14 Å [1 more O at 3.25 Å]", "Cr": "6 O at 1.81 to 2.12 Å [CrO₆ octahedron, uneven bonds, angles 75 to 102°]", "P1 and P2": "4 O at 1.50 to 1.59 Å", "O1, O3 and O8": "1 P at 1.55 to 1.59 Å and 1 Cr at 1.81 to 1.93 Å (P–O–Cr 94 to 144°)", "O2": "1 P at 1.50 Å and 2 Sr at 2.47 and 2.81 Å", "O4": "1 P at 1.58 Å, 2 Cr at 2.11 and 2.12 Å and 1 Sr at 3.14 Å", "O5 and O6": "1 P at 1.50 Å and 2 Sr at 2.39 to 2.66 Å", "O7": "1 P at 1.59 Å, 1 Cr at 1.90 Å (P–O–Cr 94°) and 1 Sr at 2.81 Å"}, "shortest_distances_of_other_pairs_Å": {"Sr–P": 3.15, "Cr–Cr": 3.23, "Sr–Cr": 3.64}, "lowest_mixture_of_other_formulas": [{"formula": "SrCr2(P2O7)2", "space_group": "P-1", "share_of_atoms": 0.7, "formation_energy_eV_per_atom": -2.654, "structure_is_by_analogy": true}, {"formula": "Sr2P2O7", "space_group": "Pnma", "share_of_atoms": 0.183, "formation_energy_eV_per_atom": -3.117, "structure_is_from": "the Materials Project"}, {"formula": "SrCrO4", "space_group": "P2_1/c", "share_of_atoms": 0.1, "formation_energy_eV_per_atom": -2.479, "structure_is_from": "the Materials Project"}, {"formula": "O2", "share_of_atoms": 0.017}], "energy_above_that_mixture_meV_per_atom": 113}, "structure": {"cell": {"a": 5.378, "b": 6.86, "c": 9.006, "alpha": 107.98, "beta": 99.97, "gamma": 99.22}, "sites": [["Sr", "2i", 0.2164, 0.248, 0.4608], ["Cr", "2i", 0.1446, 0.8474, 0.0709], ["P", "2i", 0.1116, 0.5397, 0.2575], ["P", "2i", 0.3663, 0.0423, 0.8073], ["O", "2i", 0.0786, 0.3751, 0.0875], ["O", "2i", 0.1018, 0.5272, 0.6684], ["O", "2i", 0.086, 0.756, 0.2333], ["O", "2i", 0.1419, 0.9764, 0.8861], ["O", "2i", 0.2484, 0.0153, 0.6361], ["O", "2i", 0.3732, 0.5622, 0.3607], ["O", "2i", 0.4159, 0.0886, 0.1914], ["O", "2i", 0.4577, 0.7441, 0.0768]], "relaxed_in": "r²SCAN+U (U = 1 eV on Cr)", "before_relaxation": {"source": "a calculated one from the Alexandria database", "space_group": "P-1", "cell": {"a": 5.458, "b": 7.131, "c": 9.044, "alpha": 108.65, "beta": 99.85, "gamma": 98.27}, "sites": [["Sr", "2i", 0.2234, 0.2352, 0.4558], ["Cr", "2i", 0.152, 0.8516, 0.0643], ["P", "2i", 0.1211, 0.5505, 0.2571], ["P", "2i", 0.3607, 0.0383, 0.8049], ["O", "2i", 0.0729, 0.3904, 0.0853], ["O", "2i", 0.082, 0.5049, 0.6562], ["O", "2i", 0.1125, 0.7605, 0.2408], ["O", "2i", 0.1349, 0.969, 0.8812], ["O", "2i", 0.2373, 0.0206, 0.6356], ["O", "2i", 0.3759, 0.5473, 0.357], ["O", "2i", 0.4275, 0.0925, 0.2039], ["O", "2i", 0.4758, 0.7562, 0.0721]]}}, "notes_on_the_results": {"notes": ["The lowest orders that were compared lie within 1 meV per magnetic atom of each other, so in this method the crystal would order only below about 10 K, if at all, unless other pairs of spins couple more strongly.", "Through its 8 O, Sr shares edges with 3 Sr, 1 Cr and 2 P, and corners with 1 Cr and 4 P. Through its 6 O, Cr shares edges with 1 Sr, 1 Cr and 1 P, and corners with 1 Sr and 4 P. Through its 4 O, P1 shares an edge with 1 Sr, and corners with 2 Sr and 2 Cr. Through its 4 O, P2 shares edges with 1 Sr and 1 Cr, and corners with 2 Sr and 2 Cr.", "Another structure of this formula, one from OQMD in space group C2/m, lies 103 meV per atom below the crystal. That structure has a formation energy of −2.667 eV per atom and 12.4 Å³ per atom, and is listed with 12 atoms in its primitive cell. On its own mesh of k-points, that structure's gap is 0.3 eV in r²SCAN+U (a full calculation may find another magnetic order, and a gap that differs by about 1 eV).", "The magnetic order is undecided, since the lowest states are too close to rank with confidence.", "The gap depends on the order: in r²SCAN+U and on the same k-points, another state, with opposed spins and no net moment, has a gap that is 0.05 eV wider.", "Occupations of the d shells' natural orbitals, out of 1 for each spin, with U = 1 eV on Cr: Cr, majority 0.98, 0.97, 0.45, 0.39, 0.35 and minority 0.31, 0.28, 0.21, 0.13, 0.11.", "The electrons with a U may settle in several states, and this is the lowest that a search found in this cell.", "The band gap is indirect, from the zone-boundary point k = (0, 0.5, −0.5) to Γ. Both edges of the gap belong to the majority spin. The least direct gap within one spin lies at a point near k = (0.03, −0.32, 0.45). Here k is in the reciprocal axes of the conventional cell.", "In our tests on oxides of tetravalent or pentavalent Cr, so narrow a gap in r²SCAN with a U was typically a quarter of HSE06's. So it may be several times too narrow, though the only one that we could set against measurement was too wide."]}, "run_times": {"relaxation_and_ground_state": ["The learned potential PET-OMat, first guess at the structure, which DFT may not use (24 atoms): 12 s on 4 vCPUs (AMD EPYC).", "r²SCAN+U single point, 37 runs: from 8 s (24 atoms, 36 k-points, spin-polarised) to 3.1 min (96 atoms, 24 k-points, spin-polarised, light settings) on 16 vCPUs, summing to 21 min.", "r²SCAN+U search for the lowest filling of the orbitals, 2 runs (24 atoms, 12 k-points, spin-polarised, light settings): 45 to 76 s each on 4 vCPUs.", "r²SCAN+U relaxation (24 atoms, 140 k-points, spin-polarised, 13 steps): 2.4 min on 16 vCPUs (Intel Xeon).", "r²SCAN+U single point with band energies, 2 runs (24 atoms, 144 k-points, spin-polarised): 22 s (bands at 31 k-points) and 47 s (bands at 246 k-points) on 16 vCPUs (AMD EPYC).", "Together these used 6.6 vCPU-hours."]}}